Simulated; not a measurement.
{"step": "SiHCH3* → SiCH3* + H*", "face": "NbSi₂(10-12)", "about": "Part of a network of reactions for the thermal atomic layer deposition of NbSi2 on itself. The slab was cut from the crystal at rev-vdW-DF2's lattice (a = 4.810, c = 6.607 Å), and is 7.6 Å thick, with its lowest 52% of atoms held and Si outermost. In rev-vdW-DF2 it had the lowest surface energy, by only 1 to 3%, of 24 endings of 6 low-index faces that aren't polar, each in its smallest cell, at chemical potentials midway between those of the film's equilibria with its two neighbouring solids. In rev-vdW-DF2's tests of this slab with Cl, CO and an adatom, a finer k-mesh than the energies' moved an energy of adsorption by up to 0.006 eV (0.5%), a wider cell (where the site was the same) by 0.01 eV (1.0%), and more held layers by 0.03 eV (2.5%), where the percentages are of those energies' mean size.", "method": "Plane-wave PAW DFT in our DFT code. rev-vdW-DF2 made the structures and vibrations, from starts that learned potentials proposed, and r²SCAN+rVV10, optB88-vdW and RPBE are single points on those structures. optB88-vdW is close kin to rev-vdW-DF2, so their agreement shows little, and RPBE has no dispersion, so it binds large fragments too weakly. A star marks what is adsorbed. Each fragment is alone in its cell on a clean face, where a film that grows is crowded and rough. Energies are electronic, with no zero-point energy unless they say so. The slab is Nb27Si60, with its lowest 45 atoms held, in a cell of 1.53 nm² by 25 Å, with a dipole correction. Its k-mesh is 2×2 shifted for structures and 3×3 shifted for energies, which are extrapolated from a Gaussian smearing of 0.2 eV. Each energy had a search for lower electronic states. rev-vdW-DF2's also tested for a magnet, and the other methods have spin only where it found one. Wavenumbers are with the slab held still, so by the reduced mass the stretch of a bond to one of its atoms is too low, by up to about half where that atom is much the lighter. Reactants and products are each at their lowest found, and apart, from runs that aren't among those timed here. Atoms count as bonded within 1.22 times the sum of their covalent radii plus 0.1 Å, and hollows of different stacking aren't told apart.", "search": "The learned potential PET-MAD began 18 scans and 40 guesses with the bonds half made, and refined the lowest, which it also tried at 24 other places. Another learned potential climbed from 32 copies of the lowest tops. DFT tried 2 of the lowest paths, and a lower one may exist. Moves between sites and conformers are taken to be faster than the step. One calculator jumped between all these structures, which is the likely cause of any warning on its trajectory's energy.", "known_errors": ["Against 15 barriers of small molecules on Ru, Rh, Ir and NiAl, derived from measurements (three are those of functionals that match molecular beams, one of them RPBE), the mean absolute error was 0.41 eV (46% of the mean size) in rev-vdW-DF2, 0.50 (55%) in r²SCAN+rVV10, 0.35 (39%) in optB88-vdW and 0.16 (18%) in RPBE. On average rev-vdW-DF2 put the 7 from the gas 0.56 eV (77%) too low, the 5 splittings on the surface 0.29 eV (31%) too low and the 3 recombinations 0.28 eV (22%) too high. In rev-vdW-DF2, 29 differences between them of over 0.2 eV (0.87 on average) were 58% off, and 86% had the right sign. So rev-vdW-DF2 missed our pass mark (0.2 eV and 25%, with differences under 50% off and 85% right in sign). RPBE met it. Trends between faces are barely tested. No measured case had a halogen, a precursor or a large ligand, or was on Mo or a silicide.", "A random 162 steps were searched again on PET-MAD alone, about three times as hard and from another seed. In rev-vdW-DF2 its top was over 0.1 eV lower (about 14% of a typical barrier) in 24, and that much higher in 11. Only 10 of the lower ones were converged saddles that lead to the products, and those were at most 0.5 eV lower.", "As a test of the program alone, VASP made r²SCAN+rVV10 single points on the same structures for 1099 steps of smaller fragments without spin. Its barriers differed from our DFT code's by a mean 0.004 eV (0.6% of their mean size), and by at most 0.03."], "outcome": "The top is a saddle that was converged on DFT's forces, with a negative curvature along its mode. DFT relaxations from its two sides gave the structures before and after it. Those could stop at 0.05 eV/Å, so either may be a shelf and no true minimum.", "top_above_the_reactants_eV": {"rev-vdW-DF2": 0.03, "r²SCAN+rVV10": 0.03, "optB88-vdW": 0.06, "RPBE": 0.03, "range": "0.03 eV, of values near zero (0.03 eV without RPBE)"}, "reaction_energy_eV": {"rev-vdW-DF2": -0.36, "r²SCAN+rVV10": -0.43, "optB88-vdW": -0.35, "RPBE": -0.35, "range": "0.08 eV, 21% of their mean size (0.08 eV without RPBE)", "signs": "agree"}, "rates": {"about": "By transition-state theory, at kT/h over the highest in free energy of the top and the two sides, with no tunnelling, diffusion or count of equivalent paths. Where two fragments meet, a constant is per site, and is to be multiplied by both coverages. The adsorbate's atoms vibrate harmonically on a rigid slab, with imaginary modes and those under 50 cm⁻¹ raised to that, which understates the entropy of what is loosely bound.", "°C": [200, 300, 400], "forward": {"rev-vdW-DF2_zero_point_change_to_the_top_eV": -0.05, "rev-vdW-DF2_prefactor_over_the_top_at_300_°C_per_s": "8.3e+12", "log10_rate_constant_per_s": {"rev-vdW-DF2": [13.0, 13.1, 13.1], "r²SCAN+rVV10": [13.0, 13.1, 13.1], "optB88-vdW": [12.8, 12.9, 12.9], "RPBE": [13.0, 13.1, 13.1], "range": [0.2, 0.2, 0.2], "range_without_RPBE": [0.2, 0.2, 0.2]}}, "backward": {"rev-vdW-DF2_zero_point_change_to_the_top_eV": -0.05, "rev-vdW-DF2_prefactor_over_the_top_at_300_°C_per_s": "5.9e+12", "log10_rate_constant_per_s": {"rev-vdW-DF2": [9.0, 9.7, 10.2], "r²SCAN+rVV10": [8.2, 9.1, 9.7], "optB88-vdW": [8.9, 9.6, 10.1], "RPBE": [9.0, 9.8, 10.3], "range": [0.8, 0.7, 0.6], "range_without_RPBE": [0.8, 0.6, 0.5]}}}, "in_rev-vdW-DF2": {"apart": {"SiHCH3*": "Si to 2 Nb and 2 Si; H to 1 Nb", "SiCH3*": "Si to 2 Nb and 2 Si", "H*": "H to 1 Nb and 1 Si"}, "along_the_path": {"before": {"eV_against_the_top_on_the_structures_mesh": -0.04, "parting_Si5–H6_Å": 1.73, "bonded": "Si to 2 Nb and 2 Si; H to 1 Nb"}, "top": {"eV_against_the_top_on_the_structures_mesh": 0.0, "parting_Si5–H6_Å": 1.97, "bonded": "Si to 2 Nb and 2 Si; H to 1 Nb"}, "after": {"eV_against_the_top_on_the_structures_mesh": -0.15, "parting_Si5–H6_Å": 2.72, "bonded": "Si to 2 Nb and 2 Si; H to 1 Nb and 1 Si"}}, "at_the_top": {"bonds_to_the_slab_Å": {"Si5–Si(s)": [2.55, 2.56], "Si5–Nb(s)": [2.58, 2.64], "H6–Nb(s)": [1.9]}, "own_bonds_Å": {"C1–H2": 1.1, "C1–H3": 1.1, "C1–H4": 1.1, "C1–Si5": 1.88}, "bader_charge_e": -0.31, "bader_charges_e": {"C1": -0.71, "H2": 0.03, "H3": 0.03, "H4": 0.03, "Si5": 0.72, "H6": -0.42}, "work_function_eV": {"clean": 4.98, "with_it": 4.72}, "d_band_centre_of_the_bonded_atoms_when_clean_eV": 0.6, "largest_move_of_a_slab_atom_Å": 0.11, "wavenumbers_cm-1": "402i 101 113 127 148 246 254 690 695 741 765 1222 1385 1393 1396 2943 3020 3029", "structure_Å": "C1 0.00 0.00 2.34; H2 -0.60 0.89 2.60; H3 0.96 0.04 2.88; H4 -0.55 -0.90 2.66; Si5 0.30 -0.07 0.49; H6 0.95 -1.93 0.57; Nb(s) -1.36 -0.37 -1.54; Nb(s) 1.66 -1.54 -1.15; Si(s) -0.44 2.11 -0.63; Si(s) 2.47 0.95 -0.39"}}, "run_times": ["a search for a fragment's poses with the learned potential PET-MAD (93 atoms): 251 s on 16 vCPUs (AMD EPYC).", "a search for a step's saddles with the learned potential PET-MAD (93 atoms): 637 s on 16 vCPUs (Intel Xeon).", "rev-vdW-DF2 search for a saddle and its ends in our DFT code, with the learned potential PET-MAD choosing the steps (93 atoms): 458 s on 16 vCPUs (AMD EPYC).", "rev-vdW-DF2 relaxation of a slab in our DFT code (87 atoms): 33 s on 16 vCPUs (AMD EPYC).", "rev-vdW-DF2 single point on a slab in our DFT code, with a search for lower electronic states, 3 runs (87 to 93 atoms): 16 to 270 s each on 16 vCPUs (AMD EPYC).", "r²SCAN+rVV10 single point on a slab in our DFT code, with a search for lower electronic states, 2 runs (87 to 93 atoms): 89 to 125 s each on 16 vCPUs (AMD EPYC).", "optB88-vdW single point on a slab in our DFT code, with a search for lower electronic states, 2 runs (87 to 93 atoms): 43 to 48 s each on 16 vCPUs (AMD EPYC).", "RPBE single point on a slab in our DFT code, with a search for lower electronic states, 2 runs (87 to 93 atoms): 24 to 82 s each on 16 vCPUs (AMD EPYC, Intel Xeon).", "searches for saddles and their ends with a learned potential, and not DFT (93 atoms): 22 s on one shared H100.", "rev-vdW-DF2 force constants of an adsorbate by finite differences in our DFT code (93 atoms): 533 s on 16 vCPUs (AMD EPYC)."]}